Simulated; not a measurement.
{"subject": "A step of wet etching: the Si–H bond of SiH₃–H, attacked in water by water, helped by H₃PO₄, with 3 further water molecules", "context": "The molecule can be a dissolved product of etching. The etchant is met in hot phosphoric acid. Clusters and etchants are crossed systematically, so this needn't be a workable etch, and one step's rate isn't a film's etch rate.", "cluster_smiles": "[SiH3:1][H:2]", "etchant_smiles": "[OH2:3].OP(O)(O)=O", "numbered_atoms": "1 is the centre, 2 leaves it, and 3 or an atom like it attacks. Protons on N, O, S and halogens are free to move, so the names are of the starting forms.", "total_charge": 0, "method": {"search": "A learned potential (OrbMol-v2), with a correction for the solvent that we fitted to DFT, searched at random for the complexes, intermediates and saddles, with protons passing directly or by way of the other molecules. It kept only paths on which the named etchant breaks the named bond, though a water may bind the centre too, and which leave the cluster's other bonds whole. So an attack by another of the molecules, on another bond or on a capping group may be faster. Most of that search ran on a quicker network that we taught to copy the potential, which then refined the lowest. All structures are closed shells, so no path by way of radicals, or of the solid's own electrons and holes, was searched.", "structures_and_vibrations": "B3LYP-D4 in PySCF, in a C-PCM continuum of water with SMD's radii (but at least 2 Å for metals), then converged the lowest candidates, followed each saddle downhill to both its ends by relaxations in short steps, and gave the vibrations, by differences of its forces. Its basis is def2-SVP on H to F, and def2-TZVP on heavier atoms without the main groups' f functions, with diffuse functions on N, chalcogens and halogens. Every structure, vibration and energy here is from DFT or beyond. ", "energies": "Final energies are single points by PySCF, in the def2-TZVPD basis with density fitting, in SMD's continuum of water at 25 °C, with SMD18's radii for Br and I and at least 2 Å for each metal. Elements past Kr have def2's scalar-relativistic core potentials, and there is no other relativity, no spin–orbit coupling and no counterpoise correction. The second continuum is C-PCM, with 1.2 times the van der Waals radii (1.32 Å for H, and at least 2.4 Å for metals) and no surface tensions. The values in a vacuum are on the same structures. There most ions with two or more negative charges don't bind their last electrons, which only the basis holds in. CCSD(T) is a composite estimate of its basis limit in a vacuum, with ωB97M-V's solvation energy added: Hartree–Fock in quadruple zeta, MP2's correlation extrapolated from triple and quadruple zeta (both by PySCF), and Psi4's DLPNO-CCSD(T) less its local MP2 in triple zeta, with its normal cut-offs, but for a tight one on pairs and looser ones on triples. The bases are jun-cc-pV(n+d)Z for H, B to F and Al to Cl, cc-pwCVnZ for the d block, and aug-cc-pwCVnZ less its highest diffuse shell for the heavier p block, with core potentials from Cu on. The d block's outer cores and the heavier p block's d shells are correlated, and other cores are frozen. On 14 small reactions of ours, the local approximation was 0.014 eV (0.6% of their mean size) from canonical CCSD(T) on average, and at most 0.04 eV (3%), and bound every complex a little too weakly.", "charges_and_bond_orders": "Charges, Wiberg's bond orders (both in intrinsic atomic orbitals) and frontier levels are ωB97M-V's in SMD. Atoms are numbered by their lines in that point's own structure, and angles are in degrees.", "free_energies": "A free energy adds to each method's energy the zero-point and thermal terms of a rigid rotor and harmonic oscillator, with Grimme's free-rotor entropy for soft modes, at 1 mol/L. Each state is the lowest arrangement that was found for it, with no symmetry number or entropy of conformers, so values are for one bond. Changes of conformer and of hydrogen bonds, the moves of protons away from an intermediate's centre or within the reactants' and products' complexes, and a metal's uptake of water are all taken to be fast.", "barriers_and_rates": "The barrier is the largest rise in free energy along the path, from the separate reactants, their complex, or any intermediate that is reached before that rise's top. B3LYP-D4, with estimated thermal terms, judges which minima off the path are so reached. But where such a minimum seemed deep enough to raise the barrier, and its way in lay within about 30 kJ/mol of that top, ωB97M-V at 25 °C settles it for all methods. Every method's barrier is along the path that is lowest by ωB97M-V, which needn't be its own lowest. Rates are Eyring's, with no tunnelling or recrossing. The continuum is that of pure water at 25 °C at every temperature, which is a rough stand-in for a hot or concentrated bath, and its own entropy is counted in the energy. Bringing molecules together costs a gas's entropy here, so a barrier from the separate reactants probably grows too fast with temperature, by roughly 15 kJ/mol in 100 K, and these rates give no reliable activation energy."}, "known_errors": "These calculations missed their check against measurements, in every method. On 31 measured rates of molecules in water, ωB97M-V's barriers are 13 kJ/mol (17%) off on average, which is over a hundredfold in rate. It orders 49 of 53 clearly different pairs of molecules' rates rightly, but its differences are about as far off as the measured ones are large. Against 19 etch rates of Si, Ge and their compounds, each taken as one site's barrier, it's 27 kJ/mol (30%) off, and orders only 16 of 21 clear pairs rightly, so it doesn't predict selectivities. Its 22 activation energies are 30 kJ/mol (51%) too low on average. No molecule tested an oxidation, fluoride's attack on Si, or any bond of Si or Ge but Si–O, and nothing tested HfO₂, ZrO₂, a low-k film or any III–V compound but AlN. For Si–Si and Si–H bonds, ωB97M-V's barriers are 4 kJ/mol (5%) off on average against five etch rates of silicon, in baths with no oxidant. Water's own path also runs in such a bath, so a barrier above water's doesn't mean that this etchant slows the step. In our own tests, three new searches in place of the one, with an earlier and less thorough way of following them up, moved 102 barriers by 4 kJ/mol (6%) on average, 13 of them by over 10, and by at most 26. Converging and vibrating the structures again in a triple-zeta basis on every atom moved 21 smaller cases' barriers by 1.2 kJ/mol (1.4%) on average, and by at most 4. The forces leave out the grid's response. Adding it, on a finer grid, moved 34 structures' free energies by 0.3 kJ/mol on average (0.4% of a typical barrier), and by at most 3.", "separate_reactants": {"about": "The zero of every level is the cluster alone at 1 mol/L, and the etchant together with its waters at 1 mol/L, each in the continuum.", "cluster": {"centre": "Si1", "centre's_charge": 0.59, "centre's_neighbours": [{"atoms": "Si1–H2", "group": "H, which leaves", "length_ang": 1.484, "bond_order": 0.97, "charge": -0.15}, {"atoms": "Si1–H3", "group": "H", "length_ang": 1.484, "bond_order": 0.97, "charge": -0.15, "angle_from_the_leaving_atom": 109}, {"atoms": "Si1–H4", "group": "H", "length_ang": 1.484, "bond_order": 0.97, "charge": -0.15, "angle_from_the_leaving_atom": 109}, {"atoms": "Si1–H5", "group": "H", "length_ang": 1.484, "bond_order": 0.97, "charge": -0.15, "angle_from_the_leaving_atom": 109}], "highest_filled_eV": -12.002, "lowest_empty_eV": 1.336}, "etchant_with_its_waters": {"molecules": "H₃PO₄ + 4 H₂O", "highest_filled_eV": -11.133}}, "mechanism": "direct: no adduct of the new group was found to lie on the path", "lowest_path_found": [{"point": "the reactants' complex", "molecules": "H₃PO₄ + SiH₄ + 4 H₂O", "free_energy_at_25_C_kJ_per_mol": {"ωB97M-V": 27.2, "PBE0-D3(BJ)": 26.5, "r²SCAN-D4": 27.6, "LC-ωPBE-D3(BJ)": 26.0, "CCSD(T)": 28.1, "ωB97M-V in C-PCM": 31.4}, "energy_without_thermal_terms_by_ωB97M-V_kJ_per_mol": -11.4, "centre": "Si1", "centre's_charge": 0.57, "centre's_neighbours": [{"atoms": "Si1–H2", "group": "H, which leaves", "length_ang": 1.482, "bond_order": 0.96, "charge": -0.14}, {"atoms": "Si1–H12", "group": "H", "length_ang": 1.486, "bond_order": 0.96, "charge": -0.15, "angle_from_the_leaving_atom": 109}, {"atoms": "Si1–H13", "group": "H", "length_ang": 1.482, "bond_order": 0.96, "charge": -0.15, "angle_from_the_leaving_atom": 110}, {"atoms": "Si1–H14", "group": "H", "length_ang": 1.481, "bond_order": 0.96, "charge": -0.15, "angle_from_the_leaving_atom": 110}]}, {"point": "saddle 1", "what": "Between the two ends of its descents, Si1–O11 forms, Si1–H2 breaks, H19 moves from O7 to O10, H20 moves from O9 to H2, H22 moves from O10 to O9 and H24 moves from O11 to O8.", "unstable_mode_per_cm": "872i", "that_mode_mostly_changes": ["O9–H20", "H2–H20"], "free_energy_at_25_C_kJ_per_mol": {"ωB97M-V": 130.3, "PBE0-D3(BJ)": 116.7, "r²SCAN-D4": 109.3, "LC-ωPBE-D3(BJ)": 125.9, "CCSD(T)": 142.7, "ωB97M-V in C-PCM": 136.0}, "energy_without_thermal_terms_by_ωB97M-V_kJ_per_mol": 88.3, "centre": "Si1", "centre's_charge": 0.81, "centre's_neighbours": [{"atoms": "Si1–H2", "group": "H, which leaves", "length_ang": 1.704, "bond_order": 0.41, "charge": -0.22}, {"atoms": "Si1–O11", "group": "OH₂", "length_ang": 1.922, "bond_order": 0.38, "charge": -0.72, "hydrogen_bonds_accepted": 0, "angle_from_the_leaving_atom": 176}, {"atoms": "Si1–H12", "group": "H", "length_ang": 1.473, "bond_order": 0.93, "charge": -0.16, "angle_from_the_leaving_atom": 90}, {"atoms": "Si1–H13", "group": "H", "length_ang": 1.475, "bond_order": 0.93, "charge": -0.16, "angle_from_the_leaving_atom": 90}, {"atoms": "Si1–H14", "group": "H", "length_ang": 1.476, "bond_order": 0.92, "charge": -0.15, "angle_from_the_leaving_atom": 86}], "other_changing_bonds": [{"atoms": "H2–H20", "length_ang": 0.979, "bond_order": 0.4}, {"atoms": "O8–H24", "length_ang": 1.462, "bond_order": 0.22}, {"atoms": "O9–H20", "length_ang": 1.263, "bond_order": 0.39}, {"atoms": "O11–H24", "length_ang": 1.048, "bond_order": 0.61}], "other_imaginary_modes_counted_as_real_per_cm": ["7i"]}, {"point": "the products' complex", "molecules": "H₃PO₄ + SiH₄O + H₂ + 3 H₂O", "free_energy_at_25_C_kJ_per_mol": {"ωB97M-V": -32.0, "PBE0-D3(BJ)": -27.8, "r²SCAN-D4": -36.7, "LC-ωPBE-D3(BJ)": -30.0, "CCSD(T)": -31.7, "ωB97M-V in C-PCM": -34.3}, "energy_without_thermal_terms_by_ωB97M-V_kJ_per_mol": -52.6, "centre": "Si1", "centre's_charge": 1.04, "centre's_neighbours": [{"atoms": "Si1–H2", "group": "H₂, which leaves", "length_ang": 8.143, "bond_order": 0, "charge": 0.0}, {"atoms": "Si1–O3", "group": "OH", "length_ang": 1.661, "bond_order": 0.74, "charge": -0.88, "hydrogen_bonds_accepted": 2}, {"atoms": "Si1–H12", "group": "H", "length_ang": 1.48, "bond_order": 0.93, "charge": -0.17}, {"atoms": "Si1–H13", "group": "H", "length_ang": 1.484, "bond_order": 0.91, "charge": -0.18}, {"atoms": "Si1–H14", "group": "H", "length_ang": 1.484, "bond_order": 0.91, "charge": -0.18}], "imaginary_modes_counted_as_real_per_cm": ["67i", "28i"]}], "barrier": {"at_25_C_kJ_per_mol": {"ωB97M-V": 130.3, "PBE0-D3(BJ)": 116.7, "r²SCAN-D4": 109.3, "LC-ωPBE-D3(BJ)": 125.9, "CCSD(T)": 142.7, "ωB97M-V in C-PCM": 136.0}, "range_over_the_methods_kJ_per_mol": 33.4, "that_range_as_percent_of_ωB97M-V's_barrier": 26, "by_ωB97M-V_it_runs": "from the separate reactants to saddle 1", "its_parts_by_ωB97M-V_kJ_per_mol": {"energy_in_a_vacuum": 89.2, "the_continuum": -0.8, "zero_point_energy": 0.3, "thermal_enthalpy": -3.2, "minus_T_times_entropy": 44.8}, "the_same_rise_by_the_structures'_B3LYP-D4_kJ_per_mol": 131.0}, "rates": [{"celsius": 25, "barrier_by_ωB97M-V_kJ_per_mol": 130.3, "log10_of_the_rate_per_second_with_1_mol_per_L_of_etchant": {"ωB97M-V": -10.0, "PBE0-D3(BJ)": -7.7, "r²SCAN-D4": -6.4, "LC-ωPBE-D3(BJ)": -9.3, "CCSD(T)": -12.2, "ωB97M-V in C-PCM": -11.0}, "log10_of_the_dilute_rate_constant_from_the_separate_reactants_by_ωB97M-V_L_per_mol_s": -10.0}, {"celsius": 80, "barrier_by_ωB97M-V_kJ_per_mol": 139.0, "log10_of_the_rate_per_second_with_1_mol_per_L_of_etchant": {"ωB97M-V": -7.7, "PBE0-D3(BJ)": -5.7, "r²SCAN-D4": -4.6, "LC-ωPBE-D3(BJ)": -7.0, "CCSD(T)": -9.5, "ωB97M-V in C-PCM": -8.5}}, {"celsius": 160, "barrier_by_ωB97M-V_kJ_per_mol": 151.6, "log10_of_the_rate_per_second_with_1_mol_per_L_of_etchant": {"ωB97M-V": -5.3, "PBE0-D3(BJ)": -3.7, "r²SCAN-D4": -2.8, "LC-ωPBE-D3(BJ)": -4.8, "CCSD(T)": -6.8, "ωB97M-V in C-PCM": -6.0}}], "net_reaction": {"about": "That bond's reaction with the neutral reagent, between separate molecules in the continuum with no explicit water, each at 1 mol/L but for water, which is pure. Against eight measured equilibria, ωB97M-V's net reactions are 28 kJ/mol (109%) too favourable for the four in which HF replaces a borate's OH, and 6 (47%) off on average for the rest.", "smiles": "O + [SiH4] >> O[SiH3] + [H][H]", "free_energy_at_25_C_kJ_per_mol": {"ωB97M-V": -55.1, "PBE0-D3(BJ)": -47.9, "r²SCAN-D4": -58.9, "LC-ωPBE-D3(BJ)": -51.0, "CCSD(T)": -54.7, "ωB97M-V in C-PCM": -62.5}, "energy_without_thermal_terms_by_ωB97M-V_kJ_per_mol": -43.2}, "other_saddles_or_held_points": {"about": "These are the structures' own B3LYP-D4 energies, with no thermal terms, above the reactants' complex. None is on the paths above.", "list": [{"between": ["the reactants' complex", "an adduct"], "is_a_saddle": true, "energy_kJ_per_mol": 124.4, "changing_bonds_ang": ["O–H 1.25", "O–H 1.18"]}, {"between": ["the products' complex", "an adduct"], "is_a_saddle": true, "energy_kJ_per_mol": 124.9, "changing_bonds_ang": ["Si–H 1.90", "H–H 1.19", "O–H 1.08"]}]}, "starts_in_the_search": 9855, "series": ["Si–H, with H or SiH₃ on the centre, in which what changes is the number of SiH₃ groups on the centre", "Si–H, with H or GeH₃ on the centre, in which what changes is the number of GeH₃ groups on the centre", "Si–H, with H or OH on the centre, in which what changes is the number of OH groups on the centre", "Si–H, with H or F on the centre, in which what changes is the number of F groups on the centre", "Si–H, with H or NH₂ on the centre, in which what changes is the number of NH₂ groups on the centre", "Si–H, with H or CH₃ on the centre, in which what changes is the number of CH₃ groups on the centre", "SiH₃–H with each etchant"], "structures_ang": {"the separate cluster": ["Si 0.000 0.000 0.000", "H 0.096 1.354 0.601", "H 1.251 -0.303 -0.740", "H -0.196 -1.005 1.074", "H -1.151 -0.045 -0.936"], "the reactants' complex": ["Si -0.581 3.726 1.059", "H -1.987 3.257 1.079", "O 1.304 -2.224 -2.364", "O -0.678 0.453 2.180", "P -1.547 -0.403 1.187", "O -1.409 0.197 -0.266", "O -0.827 -1.803 1.170", "O -2.966 -0.416 1.604", "O 1.820 0.562 1.455", "O -0.876 -3.221 -0.980", "O 1.056 0.221 -1.170", "H -0.555 5.163 0.684", "H 0.023 3.570 2.404", "H 0.197 2.953 0.064", "H 1.234 -2.221 -3.332", "H 2.119 -2.717 -2.172", "H 0.314 0.489 1.958", "H -0.473 0.232 -0.641", "H -0.898 -2.354 0.312", "H 1.697 0.412 0.487", "H 2.336 -0.196 1.770", "H -0.130 -2.900 -1.540", "H -1.676 -3.080 -1.510", "H 1.283 0.929 -1.793", "H 1.223 -0.631 -1.645"], "saddle 1": ["Si -0.889 0.156 2.336", "H -1.739 1.606 2.059", "O -0.702 -0.221 -3.188", "O 2.431 -2.369 -1.490", "P 1.310 -1.700 -0.545", "O -0.075 -1.934 -1.288", "O 1.664 -0.246 -0.467", "O 1.237 -2.477 0.749", "O -1.458 2.799 0.185", "O 0.234 1.718 -1.469", "O -0.042 -1.532 2.690", "H -1.358 -0.377 1.046", "H 0.371 0.919 2.403", "H -1.713 0.033 3.556", "H -0.150 -0.281 -3.983", "H -0.404 0.597 -2.724", "H 2.342 -3.332 -1.587", "H -0.273 -1.313 -2.057", "H 0.804 0.999 -1.059", "H -1.580 2.097 1.228", "H -1.087 3.652 0.472", "H -0.774 2.383 -0.443", "H 0.851 2.375 -1.829", "H 0.514 -1.941 1.901", "H 0.486 -1.612 3.503"], "the products' complex": ["Si 1.036 -3.476 -1.986", "H -0.425 4.032 0.807", "O 0.723 -1.976 -1.343", "O -0.873 -1.446 0.691", "P -0.875 -0.001 1.062", "O 0.538 0.527 1.515", "O -1.385 0.932 -0.099", "O -1.821 0.280 2.267", "O -1.937 2.695 3.174", "O 2.411 -0.104 -0.174", "O -0.301 0.375 -2.396", "H 1.974 -3.254 -3.108", "H -0.214 -4.104 -2.481", "H 1.655 -4.362 -0.970", "H 0.096 -1.881 -0.566", "H -1.853 1.235 2.626", "H -1.368 3.264 2.628", "H 1.296 0.323 0.866", "H -0.986 0.740 -1.017", "H -1.569 2.762 4.070", "H 2.603 0.616 -0.796", "H 1.941 -0.787 -0.706", "H 0.194 3.899 1.230", "H -0.956 0.215 -3.094", "H 0.095 -0.505 -2.201"]}, "run_times": ["search by a learned potential (OrbMol-v2) plus a model of solvation (25 atoms): 863 s on 32 vCPUs (AMD EPYC).", "convergence of saddles, with the descents to their ends, by B3LYP-D4 in C-PCM water, in PySCF, 3 runs (25 atoms): 570 to 1,106 s each on 8 vCPUs (AMD EPYC).", "relaxation of the lowest candidates by B3LYP-D4 in C-PCM water, in PySCF, 3 runs (20 to 25 atoms): 182 to 388 s each on 8 vCPUs (AMD EPYC, Intel Xeon).", "vibrations by B3LYP-D4 in C-PCM water, in PySCF, 4 runs (20 to 25 atoms): 343 to 751 s each on 16 vCPUs (AMD EPYC, Intel Xeon).", "def2-TZVPD single points in PySCF, in four functionals in SMD water, and in ωB97M-V also in C-PCM and a vacuum, 11 runs (2 to 25 atoms): 5 to 915 s each on 4 vCPUs (AMD EPYC, Intel Xeon).", "search by a learned potential (OrbMol-v2) plus a model of solvation, 4 runs (2 to 6 atoms): 10 to 18 s each on 4 vCPUs (AMD EPYC).", "relaxation of the lowest candidates by B3LYP-D4 in C-PCM water, in PySCF, 4 runs (2 to 6 atoms): 12 to 17 s each on 4 vCPUs (AMD EPYC).", "vibrations by B3LYP-D4 in C-PCM water, in PySCF, 4 runs (2 to 6 atoms): 4 to 21 s each on 4 vCPUs (AMD EPYC).", "search by a learned potential (OrbMol-v2) plus a model of solvation (20 atoms): 636 s on 16 vCPUs (Intel Xeon)."]}